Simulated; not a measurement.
{"title": "Diffusion of Re through Ti₂N, by Ti vacancies", "series": ["Guests in Ti₂N, on the Ti site", "Re in conducting nitrides, on a metal's site"], "method": "Plane-wave PAW DFT in our DFT code, in a neutral periodic cell of the ideal crystal, of fixed size, at 0 K, with no zero-point energy or spin–orbit coupling. The learned potential PET-MAD-S 1.6 proposed starting structures, and gives none of the values. r²SCAN relaxed them with quicker settings: a 2×2×2 k-mesh, a smearing of 0.2 eV, coarser grids, larger cores for a host's late metals, and plane waves that fade out around 390 eV. r²SCAN's energies are single points at those structures, on a 6×6×6 mesh (interpolated from a coarser one) with that cutoff at 510 eV and a search for lower electronic and magnetic states, and are extrapolated from a smearing of 0.1 eV to none. PBEsol, RPBE and optB86b-vdW gave single points on the coarse mesh, with spin only where r²SCAN has moments and with those structures stretched to each one's own lattice, and take r²SCAN's correction for the mesh.", "search": "The potential found 13 forms and tried 40 paths between them. r²SCAN then made 13 relaxations, screened the saddles that could matter by single points, and made 4 climbing-image elastic bands, from bent starts. No saddle's vibrations were calculated. The search allows one vacancy, within 5.2 Å of the guest, and at most one host atom on a wrong site, so it leaves out clusters of vacancies. This is diffusion through the perfect lattice, while in a real film grain boundaries are often much faster.", "definitions": "The migration barrier is the highest saddle of the lowest path found on which the guest can travel without end, over the defect's lowest form. The pair has to travel as a whole, so the vacancy must also get round the guest, or leave it and come back. A binding energy is positive where the two attract. The activation energies are the highest saddle over the lone guest on its site, with and without the cost of making the vacancy, and hold at low temperature while few guests are paired. But where a vacancy costs less than the binding energy, most guests on these sites are paired in equilibrium, so the one with equilibrium vacancies counts from the pair, and equals the migration barrier. Clusters aren't allowed for. A guest that prefers another sort of site has to pay that difference too. A removed host atom goes to a reservoir at either of two limits. Each is where the host meets that pure element (hexagonal close-packed Ti; N₂ gas) or, if that comes first, where the other element's vacancies cost nothing. Each method has its own limits, which are named as in r²SCAN. These are outer bounds, which ignore antisites, the host's other compounds and any that the guest would form. A relaxation volume is by how much the defect would swell the crystal at a fixed shape (which the bulk modulus also assumes), and directions are on the conventional cell's three axes.", "known_errors": "Against measurements, the main method's activation energies with equilibrium vacancies, taken at a pure element's chemical potential or midway between the two and not at these records' narrower limits, were 51% off on average (2.25 eV, and at worst 101% too high, for Mo in MoSi₂) for 10 cases in TiC, ZrC, NbC, NiAl, MoSi₂, TiSi₂, CoSi₂ and TiN, and 9 were too high. That misses our mark for the values. The other functionals erred alike. The cell's size and the search's limits explain a part. The rest, which wasn't tested, is probably that real samples are off stoichiometry, and diffuse by clusters of defects or along boundaries. So diffusion in a real film may be many decades faster. The barrier wasn't checked apart from the other terms. In tests, a final mesh 1.6 times as dense moved 9 barriers by 0.01 eV on average (0.4% of their size, and 0.03 eV at most), and 21 vacancies' formation energies by 0.03 eV on average (1.4% of their size, and 0.13 eV at most). Cells of twice the size moved 14 barriers by 0.09 eV on average (3.0% of their size, and 0.39 eV at most), and 12 vacancies' formation energies by 0.07 eV on average (2.3% of their size, and 0.29 eV at most). VASP in our DFT code's place moved 7 barriers by 0.01 eV on average (0.3% of their size, and 0.02 eV at most), and 4 vacancies' formation energies by 0.01 eV on average (0.3% of their size, and 0.02 eV at most). The search can miss a lower path or form. Of 53 routes that a test searched again, twice as hard and with other potentials, 4 ended with a saddle or a resting form over 0.1 eV lower, and 2 with one that much higher, by up to 23% of the barrier. Binding energies are less sure in proportion. The denser mesh moved 7 of them by 0.03 eV on average (9% of their size, and 0.06 eV at most), and the larger cells moved 10 by 0.04 eV (10%, and 0.14 eV at most).", "host": {"name": "Ti₂N", "structure": "anti-rutile", "space_group": "P4_2/mnm (136)", "r²SCAN lattice constants, Å": [4.935, 4.935, 3.023], "r²SCAN bulk modulus, GPa": 217, "supercell": "96 sites, at least 11.57 Å from their images", "formation energy, eV per atom": {"r²SCAN": -1.47, "PBEsol": -1.47, "RPBE": -1.18, "optB86b-vdW": -1.45}, "r²SCAN chemical potentials, in eV from the pure elements'": {"Ti-rich": {"Ti": 0.0, "N": -4.4}, "N-rich": {"Ti": -2.2, "N": 0.0}}}, "values": {"migration barrier, eV": {"r²SCAN": 3.64, "PBEsol": 3.69, "RPBE": 3.41, "optB86b-vdW": 3.5}, "vacancy's formation energy, eV": {"against pure Ti": {"r²SCAN": 3.86, "PBEsol": 4.1, "RPBE": 3.46, "optB86b-vdW": 3.94}, "Ti-rich": {"r²SCAN": 3.86, "PBEsol": 4.1, "RPBE": 3.46, "optB86b-vdW": 3.94}, "N-rich": {"r²SCAN": 1.66, "PBEsol": 1.89, "RPBE": 1.69, "optB86b-vdW": 1.76}}, "activation energy with equilibrium vacancies, eV": {"Ti-rich": {"r²SCAN": 7.13, "PBEsol": 7.41, "RPBE": 6.54, "optB86b-vdW": 7.09}, "N-rich": {"r²SCAN": 4.93, "PBEsol": 5.2, "RPBE": 4.77, "optB86b-vdW": 4.91}}, "binding energy of the lowest pair, eV": {"r²SCAN": 0.37, "PBEsol": 0.37, "RPBE": 0.34, "optB86b-vdW": 0.35}, "activation energy at a fixed concentration of vacancies, eV": {"r²SCAN": 3.27, "PBEsol": 3.32, "RPBE": 3.08, "optB86b-vdW": 3.15}, "r²SCAN binding energy of a pair 4.94 Å apart, partly with the quicker settings, eV": 0.03, "the path's highest hop that moves the guest": {"in which": "the guest moves 2.93 Å", "its top over the lowest pair, eV": {"r²SCAN": 3.64, "PBEsol": 3.69, "RPBE": 3.41, "optB86b-vdW": 3.5}}, "directions": "That barrier is for travel in all three dimensions.", "agreement": "r²SCAN, PBEsol, RPBE and optB86b-vdW put the migration barrier from 3.41 to 3.69 eV, a spread of 8% of r²SCAN's value."}, "rates": {"about": "Each is log₁₀ of a rate in s⁻¹, as ν exp(−E/kT) with that functional's energy. ν is 3.2 THz, the frequency in a sine-shaped well of the limiting hop's r²SCAN height, length and mass. That leaves out the entropy and the number of equivalent hops, which can add two or more decades, and an error of 0.1 eV is 0.75 decades at 400 °C.", "one pair's passages over the highest saddle": {"100 °C": {"r²SCAN": -36.7, "PBEsol": -37.3, "RPBE": -33.6, "optB86b-vdW": -34.8}, "400 °C": {"r²SCAN": -14.8, "PBEsol": -15.1, "RPBE": -13.0, "optB86b-vdW": -13.7}, "800 °C": {"r²SCAN": -4.6, "PBEsol": -4.8, "RPBE": -3.5, "optB86b-vdW": -3.9}}}, "the lowest form, in r²SCAN": {"form": "The guest is on a site of Ti, 0.02 Å from its centre. Empty site: Ti (2.8 Å from the guest).", "guest's nearest atoms' distances, Å": {"N": [2.05, 2.11, 2.11]}, "guest's moment, μB": 0.0, "relaxation volume, Å³": -5.7, "atoms around the guest (x y z from it, Å)": "N -1.45 -1.45 0.00; N 1.03 1.03 1.53; N 1.03 1.02 -1.53; Ti -0.45 2.42 1.49; Ti -0.45 2.42 -1.50; Ti 2.42 -0.45 1.49; Ti 2.42 -0.45 -1.50; Ti -0.43 -2.45 1.51; Ti -2.45 -0.43 1.51; Ti -0.43 -2.45 -1.51; Ti -2.45 -0.43 -1.51; Ti -0.03 -0.03 3.04; Ti -0.03 -0.03 -3.04"}, "the highest saddle, in r²SCAN": {"on a hop in which": "the guest moves 2.93 Å", "guest's nearest atoms' distances, Å": {"N": [2.02, 2.36], "Ti": [2.57, 2.59, 2.59]}, "guest's moment, μB": 0.69, "relaxation volume, Å³": -1.8, "atoms around the guest (x y z from it, Å)": "N -1.78 -0.17 0.94; N 0.76 2.15 -0.61; Ti -0.20 1.27 -2.23; Ti 1.81 -1.65 0.85; Ti 2.37 0.85 -0.61; N -1.65 -0.21 -2.11; Ti -0.63 -1.16 2.39; Ti -2.63 0.84 -0.60; N 0.80 -2.72 -0.65; Ti 1.75 -1.61 -2.07; Ti 2.18 0.80 2.35; N 3.32 -0.21 0.89; N 0.82 2.32 2.46"}, "path": {"about": "Energies here are r²SCAN's with the quicker settings, over form A, which is the lowest with the final ones. These hops can be repeated without end, and each round advances the guest by 2.47 Å along [0 1 0] on average.", "forms": {"A": {"energy, eV": 0.0, "form": "The guest is on a site of Ti, 0.02 Å from its centre. Empty site: Ti (2.8 Å from the guest)."}, "B": {"energy, eV": 0.26, "form": "The guest is on a site of Ti, 0.08 Å from its centre. Empty site: Ti (3.0 Å from the guest)."}, "C": {"energy, eV": 0.3, "form": "The guest is on a site of Ti, 0.07 Å from its centre. Empty site: Ti (2.9 Å from the guest)."}, "D": {"energy, eV": 0.12, "form": "The guest is on a site of Ti, 0.04 Å from its centre. Empty site: Ti (3.1 Å from the guest)."}}, "hops": [{"from": "A", "to": "B", "in which": "an atom of Ti moves 2.82 Å", "top, eV": 2.36}, {"from": "B", "to": "C", "in which": "the guest moves 2.93 Å", "top, eV": 3.63}, {"from": "C", "to": "D", "in which": "an atom of Ti moves 2.72 Å", "top, eV": 2.37}, {"from": "D", "to": "B", "in which": "an atom of Ti moves 2.79 Å", "top, eV": 2.4}, {"from": "B", "to": "A", "in which": "an atom of Ti moves 2.82 Å", "top, eV": 2.36}]}, "run_times": ["r²SCAN relaxation of the perfect supercell, in our DFT code (96 atoms): 59 s on 16 vCPUs (AMD EPYC).", "r²SCAN single points at the full cutoff, on the fine mesh with a search for lower electronic states, and on the coarse mesh, in our DFT code, 2 runs (95 to 96 atoms): 547 to 1,086 s each on 16 vCPUs (AMD EPYC, Intel Xeon).", "single points in PBEsol, RPBE, optB86b-vdW, in our DFT code, 2 runs (95 to 96 atoms): 85 to 91 s each on 8 vCPUs (AMD EPYC).", "relaxations of a reference crystal or molecule in each functional, in our DFT code, 8 runs (2 to 6 atoms): 7 to 43 s each on 8 vCPUs (AMD EPYC).", "a search for forms and paths with the learned potential PET-MAD-S 1.6, which only proposes structures (95 atoms): 392 s on 8 vCPUs (Intel Xeon).", "a stretch of the search for the lowest path, which is many r²SCAN relaxations and elastic bands, in our DFT code (95 atoms): 201 s on one H100.", "r²SCAN single points at the full cutoff, on the fine mesh with a search for lower electronic states, and on the coarse mesh, in our DFT code, 4 runs (95 to 96 atoms): 24 to 35 s each on one H100.", "single points in PBEsol, RPBE, optB86b-vdW, in our DFT code, 2 runs (95 to 96 atoms): 10 to 32 s each on one H100.", "a search for single sites' forms with the learned potential PET-MAD-S 1.6, which only proposes structures, 2 runs (95 to 96 atoms): 101 to 418 s each on 4 vCPUs (AMD EPYC).", "r²SCAN relaxations of one site, in our DFT code, 2 runs (95 to 96 atoms): 184 to 261 s each on 8 vCPUs (AMD EPYC, AMD EPYC 9755)."]}